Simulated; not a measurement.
{"defect": "a dangling bond on O, backed by one Hf", "passivant": "F in place of the O", "place": "2.0 Å into the amorphous HfO₂ from interface 1, monolayer WS₂ under amorphous HfO₂", "stack": "amorphous HfO₂ on monolayer WS₂", "series": ["one dangling bond's passivants (at H194, a dangling bond on O, backed by one Hf) in a stack of amorphous HfO₂ on monolayer WS₂, by the passivant", "F in place of the O on the dangling bonds in a stack of amorphous HfO₂ on monolayer WS₂", "F in place of the X (X is the site's own atom), at the dangling bond that H194 leaves in a stack of amorphous HfO₂ on monolayer MoS₂, and in stacks of the same bonding, by the sheet's metal"], "model": "The clean cell has 198 atoms and is 12.7 × 11.0 Å in the plane. It repeats 6 Å of monolayer WS₂ and 13 Å of amorphous HfO₂, with no vacuum. The periodic stack alternates unstrained monolayer WS₂ with amorphous HfO₂, whose outermost O atoms are 11 Å apart, across van der Waals gaps. One S atom has a weak bond of 2.9 Å to an exposed Hf. The oxide's faces have 2.9 hydroxyl groups per nm². The oxide was melted and quenched alone, between flat walls, on the learned potential NEP89, and then annealed on the learned potential PET-MAD, while a restraint kept the film from polarising along the normal. This one was chosen from 8 that r²SCAN+rVV10 relaxed, by their energies, gaps, built-in fields and odd coordinations. It was made with Mo, of which W then replaced all. r²SCAN+rVV10 aged it by keeping whichever of 294 local disturbances lowered it without ordering the glass further, and relaxed its atoms and its period. It is one model of many possible local structures.", "method": "Plane-wave PAW DFT in our DFT code, with waves that fade out about a cutoff of 510 eV and end at 561, the one k-point (¼, ¼, ¼) and 0.01 eV of Gaussian smearing. The meta-GGA r²SCAN and the screened hybrid HSE06 each relaxed all the atoms, at a fixed lattice. In this stack r²SCAN has rVV10 and HSE06 has D3(BJ), and the others have no dispersion. In the model that corrects for periodic images, the sheet has its bulk crystal's permittivities over one layer's spacing, and a further 0.6 Å of vacuum, with smoothed edges, parts it from the insulator on each side. That width was fitted to the far atoms' potentials in 58 charged states of such stacks with glasses, and in five with h-BN. The learned potential PET-MAD, which knows no charge, relaxed 20 starts of the bare defect and 12 with the passivant, and proposed their forms. Rough neutral single points, and then the relaxed states' orbitals, suggested which charges could be stable with the Fermi level between about -1.3 and 3.7 eV on HSE06's scale below. No charge past ±4 was tried, nor past ±2 in a cell that differs from the clean one only by an O atom or an added H. r²SCAN relaxed the likeliest forms, and any that were built by rule, with the charge +2, +1, 0 or −1 when bare and 0 with the passivant. HSE06 relaxed the lowest of them, and further starts. Each charge's lowest state was then solved again with a free spin and a search for lower electronic states. A charge counts only if it stays at the defect, and its periodic images are removed by this study's own solution of Komsa and Pasquarello's model for layered dielectrics. The single points are only of the charges that HSE06 holds. So small a cell can't show a shallow level. A layer's band edges are calculated apart, in the same functional on a k-mesh, and lined up by the potential at its inner atoms. They are the bulk material's, and lack a thin layer's confinement, though a monolayer's are those of the lone sheet. A crystal's have r²SCAN's shift from spin–orbit coupling, which nothing else has, and a glass's lie in the tails of its bands. No energy has vibrations or temperature.", "known_errors": "Against 10 measured activation energies of H₂'s reaction with dangling bonds and of the H's loss, with zero-point terms, HSE06 was 0.35 eV off on average (16% of their size). That missed our marks, but beat predicting no change between like cases. The others' mean misses were: HISS 0.36 eV (17%), r²SCAN 0.39 eV (18%). At the Si and Ge of a channel, its barriers counted from H₂ in the gas were on average 0.33 eV too low (21%), and its energies to free an H atom 0.48 eV too high (18%). Some of the measured barriers count from H₂ dissolved in the oxide, which could move that first error by 0.1 eV (6%) either way. Those are all in Si, SiGe, SiC or SiO₂, and no other material's, passivant's or step's energy was checked. r²SCAN's anharmonic X–H stretches were on average 2.6% from 12 measured ones, some of them on free surfaces. That failed our check, as it did no better between like cases than predicting no change. Against 10 measured levels of dangling bonds at Si and SiC under SiO₂, HSE06 was 0.58 eV off on average (28% of the gap). That failed our check, as it did no better between like cases than predicting no change. On Si its +1/0 levels were on average 0.31 eV too low (28%), and its 0/−1 levels 0.13 eV too high (12%). On SiC those of a C adatom over a second-layer C, which may not be the measured centre, were 2.01 eV too high (62%). Against 46 measured levels of main-group defects in bulk crystals, placed in the middle of such stacks' channels, HSE06 gave a value for 43, and was 0.13 eV off on average (7% of the gap). That missed our marks, but beat predicting no change between like cases. Against 24 measured levels of transition metals placed likewise, HSE06 was 0.18 eV off on average (13% of the gap). That passed our check. Against 9 measured levels in insulators, which are less surely assigned, HSE06 gave a value for 7, and was 0.54 eV off on average (8% of the insulator's calculated gap), mostly too low. That missed our marks, but beat predicting no change between like cases. Against 36 measured valence offsets at insulators, HSE06 was 0.73 eV off on average (36% of their size), mostly too low. That missed our marks, but beat predicting no change between like cases. HSE06's isotropic hyperfine couplings were a median of 22% from 9 measured ones. That missed our marks, but beat predicting no change between like cases. A 4×4 k-mesh moved r²SCAN's formation energies of seven defects by up to 0.03 eV (about 1%) in a stack on Si that is 12 Å wide, and a Si vacancy's by 0.18 eV (about 5%) in one of 11 Å. The search for forms had one round unless the method says two, and it can miss a lower one, above all in a glass. After one round, a harder search put some charge over 0.1 eV lower in r²SCAN in 18 of 70 random defects, by 0.55 eV on average (19% of those formation energies) and up to 1.3. After two, a third round did so in 8 of 50 others, by 0.47 eV on average (23% of those formation energies) and up to 1.0. A state with fewer than two unpaired electrons had our DFT code's light search for lower electronic states, and its standard one lowered none of 180 such states. In 139 defects, VASP's r²SCAN levels on the same structures differed by 0.02 eV on average (0.8% of the first layer's HSE06 gap). In 73 cases drawn at random, a wider search from another seed found a passivated form over 0.1 eV lower in r²SCAN for 21, by up to 3.44 eV (74% of its binding energy). In 69 cases, VASP's r²SCAN binding energy on the same structures differed by 0.03 eV on average (0.5%).", "notes": ["Bare: The defect may have further levels in its own layer's wider gap, since a charge whose orbital lies in the bands of monolayer WS₂ can't be kept on it here.", "With the passivant: No other charge was run, as no form had an orbital at the defect that could take one in that range. This cell can't show a shallow level.", "With the passivant: The defect may have further levels in its own layer's wider gap, since a charge whose orbital lies in the bands of monolayer WS₂ can't be kept on it here."], "conventions": "Edges, levels and orbitals count from each functional's own valence edge of monolayer WS₂, where that layer comes nearest to the bare defect. A built-in field makes that edge vary with depth, which moves any energy that changes the charge. A binding energy is what it takes to remove the passivant, and a reaction energy is negative where passivation gives energy off. An energy at an edge or at mid-gap has the Fermi level there in monolayer WS₂, and each defect in its lowest held charge. Atoms keep their numbers in the clean stack, added ones follow those, and z runs across the layers. Each near atom is at its periodic image nearest the defect, so a bond may cross the cell's edge. An IAO charge is an atom's charge in our DFT code's intrinsic atomic orbitals.", "band_edges_eV": {"HSE06": {"monolayer WS₂": {"valence": 0.0, "conduction": 2.07}, "amorphous HfO₂": {"valence": -1.27, "conduction": 4.28}}, "HISS": {"monolayer WS₂": {"valence": 0.0, "conduction": 2.15}, "amorphous HfO₂": {"valence": -1.72, "conduction": 4.63}}, "TASK": {"monolayer WS₂": {"valence": 0.0, "conduction": 1.78}, "amorphous HfO₂": {"valence": -0.73, "conduction": 4.59}}, "r²SCAN": {"monolayer WS₂": {"valence": 0.0, "conduction": 1.71}, "amorphous HfO₂": {"valence": -0.8, "conduction": 3.62}}}, "reaction_energy_at_mid-gap_eV": {"exchanging atoms with F₂ molecules and O₂ molecules": {"HSE06": -3.13, "HISS": -3.39, "r²SCAN": -2.87}}, "effect on the gap of monolayer WS₂": {"bare, it has a deep level in the gap; with the passivant, it is neutral across the gap": ["HSE06", "HISS", "r²SCAN"]}, "lowest_held_charges_as_the_Fermi_level_rises_through_that_gap": {"bare": {"HSE06": ["+1", "−1"], "HISS": ["+1", "−1"], "TASK": ["0", "−1"], "r²SCAN": ["0", "−1"]}, "passivated": {"HSE06": ["0"], "HISS": ["0"], "r²SCAN": ["0"]}}, "charge_transition_levels_eV": {"bare": {"+1/0, which are never the lowest together in HSE06": {"HSE06": 0.47, "HISS": 0.55, "TASK": -0.1, "r²SCAN": -0.11}, "+1/−1": {"HSE06": 0.44, "HISS": 0.55, "TASK": 0.02, "r²SCAN": 0.05}, "0/−1, which are never the lowest together in HSE06": {"HSE06": 0.41, "HISS": 0.55, "TASK": 0.14, "r²SCAN": 0.21}}, "passivated": "No deep level was found."}, "agreement_of_the_functionals": {"all_give_the_reaction_with_the_elements_one_sign": true, "all_give_one_effect_on_the_gap": true}, "bare_at_mid-gap_in_HSE06": [{"charge": "−1", "net_spin_moment_mu_B": 0, "atoms": [{"atom": "O121", "bonds_angstrom": {"Hf79": 1.886, "Hf77": 2.067}, "bond_angles_degrees": [144.2], "iao_charge": -0.73, "iao_charge_in_the_clean_stack": -0.77}], "new_bonds_angstrom": {"Hf52–O143": 2.26, "Hf58–O159": 2.49, "Hf63–O168": 2.79, "Hf77–O121": 2.07}, "largest_move_of_a_host_atom_angstrom": {"within 5 Å": 1.13, "beyond": 0.29}, "localised_orbitals": [{"eV": -0.51, "spin": "both", "filling": 1.0, "share_on_the_near_atoms": 0.65, "largest_shares": {"O121": 0.33, "O138": 0.1, "O183": 0.08}}], "included_correction_for_periodic_images_eV": 0.04}], "passivated_in_HSE06": [{"charge": "0", "net_spin_moment_mu_B": 0, "atoms": [{"atom": "F199", "bonds_angstrom": {"Hf79": 1.912}, "iao_charge": -0.5}], "new_bonds_angstrom": {"Hf79–F199": 1.91}, "largest_move_of_a_host_atom_angstrom": {"within 5 Å": 0.08, "beyond": 0.04}, "included_correction_for_periodic_images_eV": 0.0, "near_atoms_angstrom": {"F199": [0.0, 0.0, 0.0], "Hf79": [0.45, 0.69, 1.72], "O170": [0.79, 2.6, 0.88], "O120": [0.71, -1.99, 1.97], "O167": [2.34, 0.04, 1.82], "O183": [-1.49, -2.57, 0.21], "O141": [-1.47, 1.68, 1.98], "O138": [-3.12, 0.24, 0.04], "S36": [0.85, 0.45, -3.0], "O100": [-0.27, -0.16, 3.51], "Hf77": [-3.16, -1.65, 0.68], "H191": [2.24, -2.98, -0.46], "S24": [-2.32, 0.45, -2.98], "S21": [-0.73, -2.29, -2.99], "Hf53": [-0.2, -3.77, 1.05], "Hf59": [2.84, -1.99, 2.0], "O168": [-3.04, -0.85, 2.58]}}], "run_times": ["r²SCAN relaxation in our DFT code, 13 runs (197 to 198 atoms): 109 to 771 s each on 16 vCPUs (AMD EPYC, Intel Xeon).", "search of the defect's forms with the learned potential PET-MAD, 2 runs (197 atoms): 126 s each on 16 vCPUs (AMD EPYC, Intel Xeon).", "r²SCAN single point with a search for lower states in our DFT code, 5 runs (197 to 198 atoms): 217 to 587 s each on 16 vCPUs (AMD EPYC, Intel Xeon).", "r²SCAN rough single points on the proposed forms in our DFT code, 3 runs (197 atoms): 107 to 185 s each on 16 vCPUs (AMD EPYC, Intel Xeon).", "HSE06 relaxation in our DFT code, 4 runs (197 to 198 atoms): 646 to 1,311 s each on 16 vCPUs (AMD EPYC, AMD EPYC 9755).", "HSE06 single point with a search for lower states in our DFT code, 4 runs (197 to 198 atoms): 56 to 65 s each on one H200.", "HSE06 relaxation in our DFT code, 2 runs (197 atoms): 54 to 61 s each on one H200.", "HISS single point with a search for lower states in our DFT code, 3 runs (197 atoms): 69 to 70 s each on one H200.", "HISS single point with a search for lower states in our DFT code (198 atoms): 91 s on one H100.", "TASK single point with a search for lower states in our DFT code, 4 runs (197 to 198 atoms): 264 to 744 s each on 16 vCPUs (AMD EPYC, Intel Xeon).", "HSE06 single point with a search for lower states in our DFT code (197 atoms): 2,547 s on 32 vCPUs (Intel Xeon).", "HISS single point with a search for lower states in our DFT code (197 atoms): 2,787 s on 32 vCPUs (AMD EPYC 9755)."]}